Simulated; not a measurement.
{"formula": "AgAuSe4", "space_group": "P2/c", "property": "elastic stiffness", "method": {"name": "r²SCAN, from the stresses under strains of about 1% with the atoms relaxed, at 0 K", "program": "dft", "known_error": "In our tests of r²SCAN on semiconductors and insulators without moments, the bulk modulus was typically 6% from the measured one (167 crystals), and the shear modulus 4%, mostly too high (57). The strained cells have tetrahedra with Blöchl's correction."}, "notes": ["The constants are the independent ones, in Voigt's notation, with x along a and y in the plane of a and b.", "The first three moduli are a polycrystal's, as Hill's means of Reuss's and Voigt's bounds, and they give the sound speeds and the Debye temperature. The hydrostatic bulk modulus is a single crystal's, in the limit of zero pressure. The minimum conductivity is Cahill's estimate of what vibrations alone would carry in the same solid fully disordered, at high temperature, and isn't the crystal's.", "An elastically stable crystal can still have unstable vibrations.", "The values leave out spin–orbit coupling.", "The remaining notes are on the crystal's structure and ground state.", "r²SCAN puts Cu's and Ag's filled d levels too high, so such a compound's gap is typically 0.6 to 1.1 eV too narrow, and can close."], "values": {"bulk_modulus_GPa": 37.1, "shear_modulus_GPa": 17.9, "young_modulus_GPa": 46.3, "poisson_ratio": 0.29, "elastically_stable": true, "elastic_constants_GPa": {"C11": 69.6, "C12": 28.2, "C13": 30.2, "C22": 38.8, "C23": 24.7, "C33": 83.3, "C44": 14.1, "C55": 26.4, "C66": 21.4, "C15": -2.6, "C25": -5.2, "C35": 3.6, "C46": -5.3}, "density_g_per_cm3": 7.17, "hydrostatic_bulk_modulus_GPa": 34.4, "bulk_modulus_bounds_GPa": [34.4, 39.8], "shear_modulus_bounds_GPa": [16.2, 19.6], "universal_anisotropy_index": 1.2, "bulk_over_shear_modulus": 2.07, "young_moduli_along_x_y_z_GPa": [46.9, 24.2, 62.8], "linear_compressibilities_along_x_y_z_per_TPa": [4.43, 20.4, 4.18], "longitudinal_sound_speed_km_per_s": 2.92, "transverse_sound_speed_km_per_s": 1.58, "mean_sound_speed_km_per_s": 1.76, "debye_temperature_K": 182, "minimum_lattice_thermal_conductivity_W_per_m_K": 0.41}, "structure": {"cell": {"a": 8.391, "b": 4.38, "c": 9.257, "beta": 122.29}, "sites": [["Ag", "2e", 0, 0.0057, 0.25], ["Au", "2b", 0.5, 0.5, 0], ["Se", "4g", 0.2126, 0.4435, 0.2058], ["Se", "4g", 0.3013, 0.1362, 0.0477]], "relaxed_in": "r²SCAN", "starting_structure": "a calculated one from the Open Quantum Materials Database"}, "ground_state": {"method": "r²SCAN", "program": "dft", "energy_above_hull_meV_per_atom": 5, "magnetic_order": "none"}, "notes_on_the_results": {"notes": ["The remaining notes are on the crystal's structure and ground state.", "The crystal lies 5 meV per atom above another structure of this formula, one built by analogy with a form of CuAuSe₄, in space group P2_1/m."]}, "run_times": {"this_property": ["r²SCAN relaxation in a fixed cell for the elastic constants, 8 runs (12 atoms, 896 k-points): from 50 s to 90 s (both of those: 5 steps) on 16 vCPUs (AMD EPYC), summing to 8.5 min."]}}